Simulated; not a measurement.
{"formula": "Hg3CdS4", "space_group": "I-42m", "property": "point defect", "of": {"defect": "Hg on Cd's site"}, "method": {"name": "DD-RSH-CAM supercell at one k-point, with the atoms held where r²SCAN+rVV10 left them after a search in PBEsol, and corrected for its size", "program": "VASP 6.6.1, with our DFT code for the band gap and the permittivities, and pydefect 0.10.1 for the correction", "known_error": "This sort of defect wasn't checked systematically, but donors' levels deeper than 0.1 eV were 0.4 eV from measured ones on average, and anion vacancies' 0.2 eV."}, "notes": ["Those differ slightly, which adds to the error of any difference between the runs, and can by itself fail a check.", "An electron that might trap itself beside it wasn't sought. This Hg has no valence electron left to give once the defect's charge is 0, so at +2 the further holes are on the host's atoms, some of which may have formed a new bond. Only the nearest neighbours are listed, so longer bonds may be left out.", "The remaining notes are on the crystal's structure and ground state.", "The ground state's two gaps alone don't show whether spin–orbit coupling has inverted the bands."], "caution": "Some of these results are doubtful; see the notes after them.", "structure": {"cell": {"a": 5.883, "c": 11.767}, "sites": [["Hg", "2a", 0, 0, 0], ["Hg", "4d", 0, 0.5, 0.25], ["Cd", "2b", 0, 0, 0.5], ["S", "8i", 0.2484, 0.2484, 0.3758]], "relaxed_in": "r²SCAN+rVV10", "starting_structure": "a calculated one from the Alexandria database"}, "values": {"host_band_gap_eV": 0.99, "stable_charges": [2, 0], "transition_levels": [{"charges": "+2/0", "above_valence_band_eV": 0.12, "below_conduction_band_eV": 0.87}]}, "ground_state": {"method": "r²SCAN+rVV10", "program": "our DFT code", "energy_above_hull_meV_per_atom": 35, "magnetic_order": "none"}, "notes_on_the_results": {"notes": ["Charges from +2 to −2 were calculated, in a supercell of 48 atoms whose images lie 11.0 Å apart. There, at one mean-value k-point, away from Γ, VASP relaxed 14 defect structures with PBEsol, and then, with r²SCAN+rVV10, the best at each charge that the defect held. A relaxation stops, often at its first step in the second functional, once it is predicted to gain under 4 meV more in the first or 8 meV in the second, and that gain is counted. One that runs out of steps may have up to 50 meV left. The size correction (after Kumagai and Oba) uses a static permittivity of 18.3 to 18.4 by axis, from our DFT code's perturbation theory with r²SCAN. That functional gives this crystal a direct gap of only 0.24 eV, so the permittivity is a rough one, from a coarse k-mesh that avoids the points of high symmetry.", "VASP then ran DD-RSH-CAM on two of the defect's structures and on the perfect cell, with the atoms held. Those are the states that were stable in r²SCAN or might become so, and the hybrid hasn't tested any other charge. The valence-band top is the perfect cell's highest level, moved by r²SCAN's step from its k-point to the true top, and the gap of 1.0 eV is DD-RSH-CAM's by our DFT code. These values leave out spin–orbit coupling, which narrows the ground state's gap by 0.05 eV. DD-RSH-CAM's share of exact exchange falls from 100% at short range to 10% at long range, which is the inverse of the crystal's electronic permittivity, and is half way between at 0.4 Å.", "As the Fermi level rises through the gap, the defect's charge goes from +2 to 0. (+2/0) lies 0.12 eV above the valence-band top and 0.87 eV below the conduction-band bottom. It takes more than one electron at once (negative U), and there the charge +1 lies at most 0.12 eV higher (as 0 with a free hole). No negative state was found to be stable in the gap.", "Counting from the valence-band top, the study from r²SCAN+rVV10's energies, in HSE06's gap of 0.8 eV, has no level in the gap.", "At a charge of 0, it has 4 S at 2.55 Å, where Cd had 4 S at 2.53 Å. At a charge of +2, it has 3 S at 2.37 to 2.89 Å, where Cd had 4 S at 2.53 Å (of which 1 S is now 2.94 Å away), and lies 1.1 Å off the site, and 2 S atoms have moved 1.0 to 1.1 Å off their sites.", "That near the valence-band top, and at so high a charge, (+2/0) may not lie in the gap at all, given the error of the correction for the cell's size.", "The remaining notes are on the crystal's structure and ground state.", "In r²SCAN+rVV10, a gap as narrow as this crystal's is often half the real one, or less."]}, "run_times": {"this_property": ["Our DFT code, r²SCAN DFPT permittivity and Born charges with their ground state (8 atoms, 200 k-points, 10×10×10 k-mesh for the density and further k-points of its own for the field's response): 41 s on 16 vCPUs (AMD EPYC).", "Our DFT code, RPA@r²SCAN dielectric matrix at one q-point with its ground state (8 atoms, 4 k-points, 849 empty bands, 150 eV screening cutoff): 19 s on 16 vCPUs (AMD EPYC).", "Our DFT code, DD-RSH-CAM single point (8 atoms, 75 k-points): 44 s on 16 vCPUs (AMD EPYC).", "Our DFT code, DD-RSH-CAM's screened stand-in single point with band energies (8 atoms, 75 k-points, bands at 3 k-points): 63 s on 16 vCPUs (AMD EPYC).", "Our DFT code, r²SCAN single point, 2 runs (8 atoms): 7 s (200 k-points) and 10 s (75 k-points) on 4 vCPUs.", "Our DFT code, r²SCAN single point with band energies, 3 runs (8 atoms): from 7 s (147 k-points, bands at 3 k-points) to 22 s (147 k-points, bands at 70 k-points) on 4 vCPUs, summing to 37 s.", "Our DFT code, HSE06 single point (8 atoms, 75 k-points): 35 s on 16 vCPUs (AMD EPYC).", "Our DFT code, HSE06 single point with band energies (8 atoms, 75 k-points, bands at 3 k-points): 58 s on 16 vCPUs (AMD EPYC).", "Our DFT code, r²SCAN DFPT permittivity and Born charges with their ground state (8 atoms, 75 k-points): 9.1 min on 4 vCPUs (AMD EPYC).", "Our DFT code, r²SCAN DFPT Γ-point phonons with their ground state (8 atoms, 75 k-points): 7.1 min on 16 vCPUs (AMD EPYC).", "pydefect, finite-size charge corrections, 14 runs: 2 to 3 s each on 4 vCPUs (AMD EPYC), summing to 32 s.", "Its runs, timed or not, include those on the perfect crystal, and the semilocal search for the defect's structures."]}}